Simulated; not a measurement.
{"formula": "NpSnCl6", "space_group": "R-3", "property": "Mössbauer parameters", "of": {"nucleus": "237Np"}, "method": {"name": "r²SCAN", "program": "dft", "known_error": "In our tests its isomer shifts missed 6 measured ones by 6 mm/s on average, of a range of 92."}, "notes": ["The parameters are for atoms at rest. They are calculated with harder PAW data than usual. Velocities are for the γ ray of 59.54 keV. They are calculated without the U, on the structure and in the magnetic order that r²SCAN+U gave. The coupling is eQVzz, for the ground level's tabulated quadrupole moment Q of +3886 mb (Stone, IAEA, INDC(NDS)-0833, 2021).", "The isomer shift is against NpAl₂, from the density at the nucleus by a straight line that is fitted to the measured shifts of 6 sites. So few sites, of which only one is in a metal, make the known error itself unsure. The one of Np(VI) was missed by 16 mm/s when it was left out of the fit. We haven't compared this nucleus's calculated couplings with measured ones.", "Spin–orbit coupling is left out, which can move the gradients at and beside Np and Sn. In our tests it moved some heavy elements' by next to nothing, and Bi's in Bi₂Se₃ by over half.", "The gradients are those of the magnetic state, whose order, uneven filling of the orbitals or slight distortion can give a site a gradient or an asymmetry that the structure's symmetry forbids.", "The remaining notes are on the crystal's structure and ground state.", "The ground state's moments on neptunium are the spins alone, without the orbital moments that spin–orbit coupling brings. The real moments on neptunium, and their order, may be quite different, or they may vanish.", "r²SCAN+U can choose the wrong magnetic order, or give one to a crystal that really has none."], "caution": "The crystal's structure or ground state is in some doubt; see the notes after the results.", "values": {"sites": {"Np": {"isomer_shift_mm_per_s": -3, "quadrupole_coupling_mm_per_s": null}}}, "structure": {"cell": {"a": 6.683, "c": 18.792}, "sites": [["Np", "3a", 0, 0, 0], ["Sn", "3b", 0, 0, 0.5], ["Cl", "18f", 0.0112, 0.3261, 0.9195]], "relaxed_in": "r²SCAN+U (U = 1 eV on Np)", "starting_structure": "a calculated one from the Open Quantum Materials Database"}, "ground_state": {"method": "r²SCAN+U", "program": "dft", "energy_above_hull_meV_per_atom": 74, "magnetic_order": "ferromagnetic", "kind_of_order_is_decided_in_this_method": false}, "notes_on_the_results": {"notes": ["At Np the calculation gives a quadrupole coupling eQVzz of −3.76 mm/s, from Vzz = −1.92 along c and η = 0, with Vzz in 10²¹ V/m².", "No quadrupole coupling is given as a value, since the f shell may be partly filled, and this calculation can't be relied on for which of its orbitals are filled.", "No hyperfine field is given, since at Np it usually comes mostly from the 5f electrons' orbital moment, which needs spin–orbit coupling.", "The remaining notes are on the crystal's structure and ground state.", "The magnetic order is undecided, since the lowest states are too close to rank with confidence.", "The gap depends on the order: in r²SCAN+U and on the same k-points, another state, with opposed spins and no net moment, has a gap that is 0.08 eV wider.", "The electrons with a U may settle in several states, and this is the lowest that a search found in this cell."]}, "run_times": {"this_property": ["r²SCAN single point, 2 runs (8 atoms, spin-polarised): 13 s (50 k-points) and 28 s (196 k-points) on 4 vCPUs (AMD EPYC).", "r²SCAN single point with electric field gradients (8 atoms, 196 k-points, spin-polarised, 800 eV cutoff): 92 s on 4 vCPUs (AMD EPYC).", "Together these used 8.9 vCPU-minutes."]}}